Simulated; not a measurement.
{"formula": "Na3SiSe4", "space_group": "P2_1/c", "property": "point defect", "of": {"defect": "Se vacancy", "site": ["Se", "4e", 0.4791, 0.1512, 0.2202]}, "method": {"name": "DD-RSH-CAM supercell at one k-point, with the atoms held where r²SCAN+rVV10 left them after a search in PBEsol, and corrected for its size", "program": "VASP 6.6.1, with our DFT code for the band gap and the permittivities, and pydefect 0.10.1 for the correction", "known_error": "Seven anion vacancies' levels were 0.2 eV from measured ones on average."}, "notes": ["The remaining notes are on the crystal's structure and ground state.", "The gap in r²SCAN+rVV10 is typically 20 to 30% too narrow, by our tests."], "caution": "Some of these results are doubtful; see the notes after them.", "structure": {"cell": {"a": 7.256, "b": 16.859, "c": 13.624, "beta": 98.96}, "sites": [["Na", "4e", 0.0137, 0.202, 0.2848], ["Na", "4e", 0.0537, 0.5505, 0.7185], ["Na", "4e", 0.2468, 0.0659, 0.5004], ["Na", "4e", 0.2972, 0.6703, 0.9913], ["Na", "4e", 0.4278, 0.6118, 0.4788], ["Na", "4e", 0.4272, 0.1727, 0.7675], ["Si", "4e", 0.1128, 0.2243, 0.0277], ["Si", "4e", 0.3923, 0.5265, 0.231], ["Se", "4e", 0.058, 0.1812, 0.6365], ["Se", "4e", 0.1403, 0.6808, 0.5753], ["Se", "4e", 0.139, 0.5662, 0.1266], ["Se", "4e", 0.1975, 0.1077, 0.1177], ["Se", "4e", 0.3233, 0.0323, 0.8674], ["Se", "4e", 0.3362, 0.2341, 0.4431], ["Se", "4e", 0.4072, 0.5431, 0.8469], ["Se", "4e", 0.4791, 0.1512, 0.2202]], "relaxed_in": "r²SCAN+rVV10", "starting_structure": "a calculated one from the Materials Project"}, "values": {"host_band_gap_eV": 3.67, "stable_charges": null, "transition_levels": [{"charges": "0/-2", "above_valence_band_eV": null, "below_conduction_band_eV": null}]}, "ground_state": {"method": "r²SCAN+rVV10", "program": "our DFT code", "energy_above_hull_meV_per_atom": 1, "magnetic_order": "none"}, "notes_on_the_results": {"notes": ["From another starting structure this defect rearranged the whole cell, so a lower form exists, its energies are upper limits, and its levels may be wrong.", "Charges from +2 to −2 were calculated, in a supercell of 128 atoms whose images lie 14.4 Å apart. There, at one mean-value k-point, away from Γ, VASP relaxed 19 defect structures with PBEsol, and then, with r²SCAN+rVV10, the best at each charge that the defect held. A relaxation stops, often at its first step in the second functional, once it is predicted to gain under 4 meV more in the first or 8 meV in the second, and that gain is counted. One that runs out of steps may have up to 50 meV left. The size correction (after Kumagai and Oba) uses a static permittivity of 8.1 to 8.5 by axis. Of three sites it is on the one that is lowest at a charge of 0, by 1.25 and 1.31 eV in PBEsol. Its other charges were started only there, and on another site its levels may differ. Of the eight sites that Se has, only three were calculated.", "VASP then ran DD-RSH-CAM on three of the defect's structures and on the perfect cell, with the atoms held. Those are the states that were stable in r²SCAN or might become so, and the hybrid hasn't tested any other charge. The valence-band top is the perfect cell's highest level, moved by r²SCAN's step from its k-point to the true top, and the gap of 3.7 eV is DD-RSH-CAM's by our DFT code. DD-RSH-CAM's share of exact exchange falls from 100% at short range to 23% at long range, which is the inverse of the crystal's electronic permittivity, and is half way between at 0.4 Å.", "The study in r²SCAN has these doubts. At a charge of −2, but for the move of the conduction-band bottom to HSE06's, electrons are bound hardly more deeply than in the perfect crystal, if at all, and may lie on the host. So that charge isn't counted. A separate search, for the crystal's doping limits, found this defect lower, with a formation energy at the valence-band top of 0.55 eV at a charge of +2, though perhaps on another site. So a stable charge or a level may be missing or wrong here. Whether a charge more negative than 0 is stable isn't known, since that turns on an energy that this method can't give. The hybrid ran only on its structures, so a level beside a charge of −2 isn't settled here either.", "As the Fermi level rises through the gap, the defect's charge seems to go from 0 to −2. (0/−2) isn't settled, and came out 2.28 eV above the valence-band top and 1.40 eV below the conduction-band bottom. It takes more than one electron at once (negative U), and there the charge −1 lies 0.26 eV higher. No positive state was found to be stable in the gap.", "Counting from the valence-band top, the study from r²SCAN+rVV10's energies, in HSE06's gap of 2.7 eV, has (0/−2) at 1.58 eV. That puts (0/−2) 1.16 eV below HSE06's conduction-band bottom. Not all of that study's levels are settled.", "At a charge of 0, one Se atom nearby moves 2.4 Å, into the empty site (so that the vacancy is then on that atom's site), and then has 2 Si at 2.41 to 2.46 Å and 1 Na at 2.93 Å, while one other Se atom moves 2.1 Å towards the site. At a charge of −2, one Se atom nearby moves 2.5 Å, into the empty site (so that the vacancy is then on that atom's site), and then has 2 Si at 2.39 to 2.44 Å, while one other Se atom moves 2.3 Å towards the site.", "At a charge of 0, DD-RSH-CAM leaves a force of 0.8 eV/Å, net of any in the perfect cell, on an atom, so that state might gain up to some tenths of an eV by relaxing.", "At a charge of −2 at least one starting structure didn't settle, or rearranged the whole cell, and is left out.", "At a charge of 0 and −2 the vacancy has moved from the site that is named to a neighbouring one, which may be of another kind. Only the nearest neighbours are listed, so longer bonds may be left out.", "The remark that a lower form exists rests on a run at a charge of −4, beyond the charges that were calculated here. So a further charge may be stable, but that doesn't show a lower form at any of these."]}, "run_times": {"this_property": ["Our DFT code, r²SCAN DFPT permittivity and Born charges with their ground state (64 atoms, 12 k-points, further k-points of its own for the field's response): 2.4 min on 16 vCPUs (Intel Xeon).", "Our DFT code, RPA@r²SCAN dielectric matrix at one q-point with its ground state (64 atoms, 2 k-points, 6,868 empty bands, 100 eV screening cutoff): 35 min on 32 vCPUs (Intel Xeon).", "Our DFT code, DD-RSH-CAM single point (64 atoms, 3 k-points): 8.1 min on 32 vCPUs (Intel Xeon).", "Our DFT code, DD-RSH-CAM's screened stand-in single point with band energies (64 atoms, 3 k-points, bands at 2 k-points): 11 min on 32 vCPUs (Intel Xeon).", "Our DFT code, r²SCAN single point, 2 runs (64 atoms): 12 s (8 k-points) and 80 s (36 k-points) on 16 vCPUs.", "Our DFT code, r²SCAN single point with band energies, 3 runs (64 atoms): from 56 s (16 k-points, bands at 4 k-points) to 1.8 min (8 k-points, bands at 34 k-points) on 16 vCPUs (Intel Xeon), summing to 4.2 min.", "Our DFT code, HSE06 single point with band energies (64 atoms, 3 k-points, bands at 2 k-points): 11 min on 32 vCPUs (Intel Xeon).", "Our DFT code, r²SCAN DFPT Γ-point phonons, permittivity and Born charges with their ground state (64 atoms, 12 k-points, further k-points of its own for the field's response): 11 min on 16 vCPUs (AMD EPYC).", "pydefect, finite-size charge corrections, 17 runs: 2 to 3 s each on 4 vCPUs, summing to 37 s.", "Its runs, timed or not, include those on the perfect crystal, and the semilocal search for the defect's structures."]}}